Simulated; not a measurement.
{"formula": "Sr3CaMn2O5S2", "space_group": "I-4m2", "property": "magnetocrystalline anisotropy and orbital moments", "method": {"name": "r²SCAN with spin–orbit coupling, in the projected form, by second variation, without the spins' canting", "program": "dft", "known_error": "Our tests hardly cover such a crystal, and so don't give its error. r²SCAN has no unique form for spins that can tilt. On 60 random magnets with small cells, in the DFT code but with older PAW data and coarser k-meshes, the spin–orbit part in its multicollinear form, which we trust less, differed from the projected form's by a median of 21%, and had the other sign for 6."}, "notes": ["None of the insulators with first-row d³ or high-spin d⁵ ions that we set against measurement had a measured anisotropy over 0.3 meV per magnetic atom. Where the calculated one was larger, PBE and r²SCAN have differed by as much as a factor of two or three.", "The anisotropy is for 0 K, and includes the dipolar energy. We haven't tested the orbital moments against measurements.", "The remaining notes are on the crystal's structure and ground state.", "r²SCAN can choose the wrong magnetic order, or give one to a crystal that really has none."], "caution": "Some of these results are doubtful; see the notes after them.", "values": {"anisotropy_constant_MJ_per_m3": 0.88, "anisotropy_energy_meV_per_magnetic_atom": 0.59, "easy_axis": "c", "direction_is_clear_of_the_known_error": null, "orbital_moments_μB": {"spins along c": {"Mn": -0.023}, "spins along [1 −1 0]": {"Mn": -0.001}}}, "structure": {"cell": {"a": 3.836, "c": 29.245}, "sites": [["Sr", "2a", 0, 0, 0], ["Sr", "4e", 0, 0, 0.1315], ["Ca", "2c", 0, 0.5, 0.25], ["Mn", "4e", 0, 0, 0.4326], ["O", "2b", 0, 0, 0.5], ["O", "4f", 0, 0.5, 0.0751], ["O", "4f", 0, 0.5, 0.575], ["S", "4e", 0, 0, 0.3148]], "relaxed_in": "r²SCAN", "starting_structure": "a calculated one from the Alexandria database"}, "ground_state": {"method": "r²SCAN", "program": "dft", "energy_above_hull_meV_per_atom": 92, "magnetic_order": "antiferromagnetic"}, "notes_on_the_results": {"notes": ["In the calculated order, spins are opposed in all of the Mn–Mn pairs at 3.84 Å and in all at 3.94 Å. The real crystal's pattern can be another.", "These values may be far off, even in sign, since it is an insulator whose Mn has 4 of one spin's d orbitals, and none of the other's, over 80% full.", "Spin–orbit coupling is added to the collinear state by second variation. In r²SCAN the spin moments within atomic spheres are Mn ±3.05 μB. Without spin–orbit coupling, and on a rough k-mesh, the gap is about 1.1 eV.", "The easiest direction comes out as c. Spins along [1 −1 0] cost 0.59 meV per magnetic atom more, and along [110], the hardest, 0.59. The barrier between the first two is K = 0.88 MJ/m³. The order has less symmetry than the crystal, and this is for the domain whose spins are reversed by the shortest step along [1 −1 1] and kept by that along [111].", "In meV per magnetic atom, the energy along [1 −1 0] less that along c is made of +0.58 from spin–orbit coupling in second variation and +0.01 from the dipolar fields between the atoms (without a sample's shape). Half the change in each element's spin–orbit energy is Sr +0.00, Ca +0.00, Mn +0.61, O −0.03, S +0.00. That splits what two elements cause together equally between them, and would add up to the first part if second order were exact.", "Orbital moments are means over a site's atoms, projected on orthogonalised (Löwdin) atomic orbitals, in second variation, and positive where parallel to the atom's spin.", "The dipolar part is summed over the spin density of the run without spin–orbit coupling. It leaves out each atom's field on itself, taking an atom to be all the points that lie nearest to it. With touching spheres as the atoms, it would be +0.03 meV per magnetic atom, in place of +0.01.", "In its projected form, r²SCAN sees the spin density only along the direction that is being tested, so a tilt of the spins away from that direction has no exchange field. Symmetry lets the spins cant when they lie along some of these directions. The projected form leaves out the energy of that canting, which can exceed the whole anisotropy, and reverse its sign. Second variation in the multicollinear form, which includes canting but can also give an ion a false anisotropy, above all one of spin ½, would make the whole energy along [1 −1 0] less that along c +0.57 meV per magnetic atom, in place of +0.59.", "The finest k-mesh has 288 points, with a smearing of 0.05 eV. The directions are compared by their free energies at that smearing. The PAW data and the cutoff, of 594 eV, are the defaults of the DFT code.", "The remaining notes are on the crystal's structure and ground state.", "Against the structure on which the magnetic orders were first compared, the lowest one's relaxation strains the crystal by up to 2.5%.", "Without a U, the gap in r²SCAN of a compound with moments on an open d shell can be several times too narrow."]}, "run_times": {"this_property": ["r²SCAN single point (26 atoms, 36 k-points, spin-polarised): 20 s on 8 vCPUs (Intel Xeon).", "NumPy and SciPy, dipolar sum over the spin density: 13 s on 8 vCPUs (Intel Xeon).", "r²SCAN single point with force-theorem magnetic anisotropy, continued from the converged state, 3 runs (26 atoms, 36 k-points, spin-polarised): from 1.9 min to 6.7 min (288-point k-mesh for the non-self-consistent bands) on 8 vCPUs (Intel Xeon), summing to 14 min.", "Together these used 2.0 vCPU-hours."]}}